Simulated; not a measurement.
{"formula": "BaPb4S5", "space_group": "Immm", "property": "relaxed structure and formation energy", "method": {"name": "r²SCAN+rVV10", "program": "dft"}, "notes": ["A learned potential took the relaxation's first steps, and DFT finished it. No distortion of lower symmetry was looked for, except any that an order of spins or orbitals brings, so the crystal may be unstable against one.", "The values with spin–orbit coupling rest on a further run, with no atom moved. All the others leave it out. In our tests on four compounds of Pb, formation energies lay 0.12 eV per atom below measured enthalpies on average without the coupling, and 0.03 below with it.", "The hull is built from a list of measured and predicted phases of these elements, in the same method. Most of those were relaxed by a learned potential and then loosely by DFT, which in a few left the potential's cell as it was.", "Without spin–orbit coupling, which lowers free atoms of Tl, Pb, Bi and Po, the cohesive energy is too high.", "A label such as Pb1 counts that element's sites, in the structure's order.", "The formation energy is relative to bcc Ba, fcc Pb and orthorhombic S₈.", "Our list of phases has no other structure of this formula, so none was compared.", "Without spin–orbit coupling, the gap in r²SCAN+rVV10 of a compound of Pb, Bi or Po can be far wider than the real one, as it is in PbTe and Bi₂Te₃.", "With spin–orbit coupling a gap in r²SCAN+rVV10 is usually too narrow, so it needn't be nearer the real one than the gap without."], "structure": {"cell": {"a": 4.258, "b": 6.04, "c": 21.368}, "sites": [["Ba", "2a", 0, 0, 0], ["Pb", "4i", 0, 0, 0.2023], ["Pb", "4i", 0, 0, 0.3978], ["S", "2d", 0.5, 0, 0.5], ["S", "4j", 0.5, 0, 0.107], ["S", "4j", 0.5, 0, 0.3023]], "relaxed_in": "r²SCAN+rVV10", "before_relaxation": {"source": "a calculated one from the Alexandria database", "space_group": "Immm", "cell": {"a": 4.302, "b": 6.101, "c": 21.573}, "sites": [["Ba", "2a", 0, 0, 0], ["Pb", "4i", 0, 0, 0.2021], ["Pb", "4i", 0, 0, 0.3977], ["S", "2d", 0.5, 0, 0.5], ["S", "4j", 0.5, 0, 0.1068], ["S", "4j", 0.5, 0, 0.3021]]}}, "values": {"formation_energy_eV_per_atom": -1.017, "energy_above_hull_meV_per_atom": 10, "cohesive_energy_eV_per_atom": 4.02, "band_gap_eV": 1.3, "gap_is_direct": false, "least_direct_gap_eV": 1.34, "density_g_per_cm3": 6.81, "volume_Å3_per_atom": 27.48, "magnetic_order": "none", "formation_energy_with_spin_orbit_eV_per_atom": -0.919, "band_gap_with_spin_orbit_eV": 0.72, "least_direct_gap_with_spin_orbit_eV": 0.73, "dimensions_of_bonding": 3, "is_polar": false, "nearest_neighbours_Å": {"Pb–S": 2.95, "Ba–S": 3.02}, "neighbours": {"Ba": "6 S (2 at 3.02 and 4 at 3.12 Å) [BaS₆ octahedron, angles 86 to 94°]", "Pb1": "6 S (2 at 2.95 and 4 at 3.02 Å) [PbS₆ octahedron]", "Pb2": "6 S (2 at 2.95, 2 at 3.02 and 2 at 3.05 Å) [PbS₆ octahedron]", "S1": "2 Ba at 3.02 Å and 4 Pb at 3.05 Å", "S2": "4 Pb (2 at 2.95 and 2 at 3.02 Å) and 2 Ba at 3.12 Å", "S3": "6 Pb (2 at 2.95 and 4 at 3.02 Å)"}, "lowest_mixture_of_other_formulas": [{"formula": "PbS", "space_group": "Fm-3m", "share_of_atoms": 0.733, "formation_energy_eV_per_atom": -0.671, "structure_is_from": "the Materials Project"}, {"formula": "Ba3PbS4", "space_group": "Cmcm", "share_of_atoms": 0.267, "formation_energy_eV_per_atom": -2.004, "structure_is_by_analogy": true}], "energy_above_that_mixture_meV_per_atom": 10}, "notes_on_the_results": {"notes": ["Through its 6 S, Ba shares edges with 2 Ba and 10 Pb, and corners with 2 Ba (Ba–S–Ba 180°) and 4 Pb. Through its 6 S, Pb1 shares edges with 1 Ba and 11 Pb, and corners with 2 Ba and 4 Pb (Pb–S–Pb 176 to 179°). Through its 6 S, Pb2 shares edges with 4 Ba and 8 Pb, and corners with 6 Pb (Pb–S–Pb 176 to 180°).", "The relaxed crystal is itself among the listed phases, one from Alexandria.", "No moments survive from a start with parallel spins.", "The band gap is indirect, from the zone-boundary point k = (0.5, 0.5, 0.5) to a point near k = (0, 0.53, 0). The least direct gap lies at a point near k = (0, 0.48, 0). Here k is in the reciprocal axes of the conventional cell."], "on_the_method": {"known_error": "On compounds with a large volume per atom in our tests, it missed measured formation enthalpies by 0.06 eV per atom and volumes by 1.7% on average. Its competing phases and elements may have used any of our builds. Put on one zero, their energies agreed within 0.13 meV per atom in nine of ten, but about one magnetic run in fifty ended in another state."}}, "run_times": {"relaxation_and_ground_state": ["The learned potential PET-MAD, first guess at the structure, which DFT may not use (10 atoms): 11 s on 4 vCPUs (Intel Xeon).", "r²SCAN+rVV10 single point, 2 runs (10 atoms): 11 s (25 k-points) and 13 s (36 k-points, spin-polarised) on 4 vCPUs (Intel Xeon).", "r²SCAN+rVV10 relaxation (10 atoms, 36 k-points, 6 steps): 16 s on 4 vCPUs (Intel Xeon).", "r²SCAN+rVV10 relaxation (10 atoms, 200 k-points, 4 steps): 9 s on 16 vCPUs (Intel Xeon).", "r²SCAN+rVV10 single point with band energies (10 atoms, 36 k-points, bands at 62 k-points): 8 s on 16 vCPUs (Intel Xeon).", "r²SCAN+rVV10 single point with band energies, 3 runs (10 atoms, 36 k-points): from 11 s (bands at 25 k-points) to 21 s (bands at 30 k-points) on 4 vCPUs (Intel Xeon), summing to 52 s.", "r²SCAN+rVV10+SOC single point with band energies, 2 runs (10 atoms, 25 k-points): 10 s (bands at 11 k-points) and 15 s (with a search for the band edges over many further k-points) on 16 vCPUs (Intel Xeon).", "Together these used 18 vCPU-minutes."]}}